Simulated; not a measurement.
{"formula": "Nb3RhIr2", "space_group": "P4/mmm", "property": "Mössbauer parameters", "of": {"nucleus": "193Ir"}, "method": {"name": "r²SCAN", "program": "dft", "known_error": "These runs use's own PAW data, which differ from the ground state's."}, "notes": ["Spin–orbit coupling is left out, which can move the gradients at and beside Ir. In our tests it moved some heavy elements' by next to nothing, and Bi's in Bi₂Se₃ by over half."], "structure": {"cell": {"a": 2.857, "c": 11.59}, "sites": [["Nb", "1a", 0, 0, 0], ["Nb", "2g", 0, 0, 0.3337], ["Rh", "1d", 0.5, 0.5, 0.5], ["Ir", "2h", 0.5, 0.5, 0.1682]], "relaxed_in": "r²SCAN", "starting_structure": "a calculated one from the Alexandria database"}, "values": {"sites": {"Ir": {"isomer_shift_mm_per_s": 1.12, "quadrupole_splitting_mm_per_s": 0.84, "Vzz_1e21_V_per_m2": 5.44, "asymmetry": 0, "Vzz_axis": "along c"}}}, "ground_state": {"method": "r²SCAN", "program": "dft", "energy_above_hull_meV_per_atom": 21, "magnetic_order": "none"}, "notes_on_the_results": {"notes": ["The parameters are for atoms at rest. Velocities are for the γ ray of 73 keV. The splitting has the sign of eQVzz, for the ground level's tabulated quadrupole moment Q of +751 mb (Stone, IAEA, INDC(NDS)-0833, 2021).", "At Ir, a coarser mesh of k-points changes the quadrupole splitting by 0.07 mm/s.", "By Löwdin's projections in the DFT code, Ir's d orbitals hold 7.90 electrons, and dxy + dx²−y² − (dxz + dyz)/2 − dz² is +0.02, with z along the axis of Vzz. These counts move charge from anions to cations, so they compare only between sites with like neighbours, and to about 0.03 electron. A positive imbalance makes Vzz more positive, but uneven p orbitals, which aren't counted, often outweigh it.", "The isomer shift is against Ir metal, from the density at the nucleus by a straight line that is fitted to the measured shifts of 7 sites. So few sites make the known error itself unsure, and five of them are complex ions, which we calculated in salts of our own choice."]}, "run_times": {"this_property": ["r²SCAN single point with electric field gradients (6 atoms, 3,920 k-points): 84 s on 4 vCPUs (Intel Xeon).", "r²SCAN single point with electric field gradients on a coarser k-mesh as a check (6 atoms, 1,936 k-points): 21 s on 4 vCPUs (Intel Xeon).", "r²SCAN single point (6 atoms, 864 k-points): 13 s on 4 vCPUs (AMD EPYC).", "Together these used 7.9 vCPU-minutes."]}}